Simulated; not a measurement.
{"formula": "SrAg2SnSe2S2", "space_group": "C2", "property": "Bader charges", "method": {"name": "r²SCAN+rVV10, with Bader's analysis of the density", "program": "our DFT code", "known_error": "In our tests on over 100 crystals, our DFT code's and VASP's mean charges of an element differed by 0.01 e in the median, and by about 0.3 e at most, in perchlorates, where our DFT code's match a calculation with all the electrons."}, "notes": ["A Bader charge is not an oxidation state: in a salt it's usually smaller, and in an alloy it also counts how the atoms share the space.", "Our own script averages the atoms' charges, and gives any maximum of the density on a bond between two like atoms of a non-metal or metalloid to those atoms.", "The values leave out spin–orbit coupling.", "The remaining notes are on the crystal's structure and ground state.", "r²SCAN+rVV10 puts Cu's and Ag's filled d levels too high, so such a compound's gap is typically 0.6 to 1.1 eV too narrow, and can close."], "values": {"mean_charges_e": {"Ag": 0.34, "Sr": 1.58, "Sn": 1.43, "Se": -0.87, "S": -0.98}, "mean_basin_volumes_Å3": {"Ag": 21.4, "Sr": 20.2, "Sn": 18.1, "Se": 31.3, "S": 28.0}}, "structure": {"cell": {"a": 10.641, "b": 7.027, "c": 7.218, "beta": 132.26}, "sites": [["Ag", "4c", 0.1878, 0, 0.6705], ["Sr", "2a", 0, -0.0101, 0], ["Sn", "2b", 0, 0.5036, 0.5], ["Se", "4c", 0.1782, 0.2902, 0.8809], ["S", "4c", 0.1791, 0.6978, 0.485]], "relaxed_in": "r²SCAN+rVV10", "starting_structure": "a calculated one from the Open Quantum Materials Database"}, "ground_state": {"method": "r²SCAN+rVV10", "program": "our DFT code", "energy_above_hull_meV_per_atom": 25, "magnetic_order": "none"}, "run_times": {"this_property": ["Our DFT code, r²SCAN+rVV10 single point with Bader charges (8 atoms, 192 k-points): 32 s on 4 vCPUs (AMD EPYC)."]}}